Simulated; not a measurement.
{"series": "W on B's site in different crystals, at a charge of 0, as a scatterer of heat", "what_changes": "the host, in order of its own conductivity", "about": "These values are gathered from the members' own records, and the series may have further members that aren't given here. A pair of members is compared in the methods that have both. The methods disagree on it if two put it in opposite orders, each by more than any stated margin, and it's otherwise too close to tell if one is within that margin. Signs are counted likewise. A percentage is null where the mean size is within the margin. Agreement between methods doesn't show that they're right.", "quantities": [{"quantity": "the thermal resistivity that 1e20 defects per cm³ add at 300 K, in m K/kW", "methods_and_checks": ["Each value is from VASP's force constants in that method, our T-matrix for one defect, and phono3py's Boltzmann equation, with our own sum over the three lowest branches. HSE06 and PBEsol take part of their force constants from r²SCAN, so the three aren't independent. Scattering by free carriers is left out, and for dopants that give them the measured added resistivity is typically four times r²SCAN's. For other impurities r²SCAN's is typically off by a factor of 1.6, either way. Both missed our pass mark of 1.5. Defects nearly always lower the conductivity, so the tally of signs says little here."], "members": [{"member": "BP", "note": "It's rough in r²SCAN and HSE06, for a reason that its own record gives.", "r²SCAN": 7.29, "HSE06": 6.86}, {"member": "cubic BN", "note": "It's rough in every method, for a reason that its own record gives.", "r²SCAN": 2.63, "HSE06": 2.44, "PBEsol": 2.54}], "agreement": {"all methods": {"on_each_member's_sign": {"agree": 2, "disagree": 0}, "on_each_pair's_order": {"agree": 1, "disagree": 0}}, "HSE06 against r²SCAN": {"on_each_member's_sign": {"agree": 2, "disagree": 0}, "on_each_pair's_order": {"agree": 1, "disagree": 0}, "mean_difference": -0.31, "mean_absolute_difference_as_percent_of_the_mean_size": 6.2, "mean_absolute_difference_in_changes_between_members_as_percent_of_their_mean_size": 5.2}}}, {"quantity": "the fall in the conductivity, as a mean over directions, at 300 K with 1e20 defects per cm³, in per cent", "methods_and_checks": ["Each value is from VASP's force constants in that method, our T-matrix for one defect, and phono3py's Boltzmann equation, with our own sum over the three lowest branches. HSE06 and PBEsol take part of their force constants from r²SCAN, so the three aren't independent. Scattering by free carriers is left out, and for dopants that give them the measured added resistivity is typically four times r²SCAN's. For other impurities r²SCAN's is typically off by a factor of 1.6, either way. Both missed our pass mark of 1.5. Defects nearly always lower the conductivity, so the tally of signs says little here."], "members": [{"member": "BP", "note": "It's rough in r²SCAN and HSE06, for a reason that its own record gives.", "r²SCAN": 76.7, "HSE06": 77.9}, {"member": "cubic BN", "note": "It's rough in every method, for a reason that its own record gives.", "r²SCAN": 67.4, "HSE06": 68.2, "PBEsol": 68.2}], "agreement": {"margin": 1.0, "all methods": {"on_each_member's_sign": {"agree": 2, "disagree": 0}, "on_each_pair's_order": {"agree": 1, "disagree": 0}}, "HSE06 against r²SCAN": {"on_each_member's_sign": {"agree": 2, "disagree": 0}, "on_each_pair's_order": {"agree": 1, "disagree": 0}, "mean_difference": 1.0, "mean_absolute_difference_as_percent_of_the_mean_size": 1.4, "mean_absolute_difference_in_changes_between_members_as_percent_of_their_mean_size": 4.3}}}, {"quantity": "the guest's mean stiffness against being moved alone, as a change in per cent from that of the atom that it replaces", "methods_and_checks": ["Each value is from VASP's force constants in that method, our T-matrix for one defect, and phono3py's Boltzmann equation, with our own sum over the three lowest branches. HSE06 and PBEsol take part of their force constants from r²SCAN, so the three aren't independent. Scattering by free carriers is left out, and for dopants that give them the measured added resistivity is typically four times r²SCAN's. For other impurities r²SCAN's is typically off by a factor of 1.6, either way. Both missed our pass mark of 1.5."], "members": [{"member": "BP", "note": "It's rough in r²SCAN and HSE06, for a reason that its own record gives.", "r²SCAN": 51.0, "HSE06": 48.0}, {"member": "cubic BN", "note": "It's rough in every method, for a reason that its own record gives.", "r²SCAN": 18.0, "HSE06": 15.0, "PBEsol": 24.0}], "agreement": {"margin": 2.0, "all methods": {"on_each_member's_sign": {"agree": 2, "disagree": 0}, "on_each_pair's_order": {"agree": 1, "disagree": 0}}, "HSE06 against r²SCAN": {"on_each_member's_sign": {"agree": 2, "disagree": 0}, "on_each_pair's_order": {"agree": 1, "disagree": 0}, "mean_difference": -3.0, "mean_absolute_difference_as_percent_of_the_mean_size": 8.7, "mean_absolute_difference_in_changes_between_members_as_percent_of_their_mean_size": 0.0}}}]}